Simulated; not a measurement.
{"series": "Guests put into the same voids of amorphous NbN, in which only the guest changes", "guest": "Sn", "host": "amorphous NbN", "what": "One extra Sn atom, put in turn into each cell's roomiest void and the roomiest that lies 4.5 Å or more from that, and the lowest way that was found out of the place in which it comes to rest. That can be the site of a host atom, which it has pushed away. These are single hops, often uphill or with neighbours moving too, and not a path across the film.", "method": "Plane-wave PAW DFT in our DFT code, in neutral cells at the host's own lattice, with a Gaussian smearing of 0.1 eV and no vibrational terms. r²SCAN relaxed the atoms to about 0.025 eV/Å, and ran climbing-image elastic bands to 0.06, at the one k-point (¼, ¼, ¼) and without the program's default test that a top has only one unstable direction. Its energies are single points with a search for lower electronic states, on a shifted 2×2×2 mesh, with a smooth cutoff centred on 510 eV, and are extrapolated to no smearing. PBEsol and RPBE have the same structures, scaled to the host's volume in that functional, with no relaxation or search of their own, so a very low barrier can come out negative. They start from r²SCAN's state, or for a foreign guest from V to Ni afresh, with a moment on it.", "search": "The learned potential PET-MAD-S 1.6 let the guest fall, up to six times, to any lower state that it found within 2 Å or behind a barrier under 0.3 eV. It then pulled it in up to 16 directions until it rested in a well 2 Å or more away, and relaxed up to six of those paths. r²SCAN ran up to four of the lowest. From r²SCAN's start, another learned potential then made bands to up to 32 points around the guest, and r²SCAN ran up to three of the lowest. Where r²SCAN met a lower start, both searches proposed again from there, for up to six rounds in all. r²SCAN's lowest band from the last start that moves the guest 1.8 Å or more is given, with any that ends in a well preferred. In 1 of the voids a like guest's result pointed to a much lower path or site, so its path, or its whole structure with this guest in its place, was tried too, with more rounds from any lower start. ", "definitions": "The solution energy is the cell's with the guest, less the host's and that of an atom of the guest's element. Where the host relaxed to a lower state once the guest was taken out, that state is the reference (host_settled_by_eV). The barrier is the path's top over its start, and the top over the element is the sum of those two. Any settling of the glass along the path counts in its top and end. Where the guest's resting place includes the chief moves of a still lower state, which the same cell reached once a guest was taken out in another run, that one is the reference (host_settled_in_another_run_by_eV). An element's reference is its crystal, relaxed in each functional: white (β) Sn. A rate is (kT/h) exp(−barrier/kT), with that prefactor assumed, for a guest that is already at the start. It ignores the hop back, and so is no rate of diffusion. Neighbours lie within 0.45 Å of the sum of the two covalent radii. Charges and volumes are Bader's, and are null where the program warned of unstable basins at or beside the guest, and for Be, whose charges proved erratic. Moments are Hirshfeld's, and in a host that is otherwise no magnet a small one on the cell alone may be an artefact. atoms_near lists those within 3.6 Å of the guest, by their x, y and z from it in Å. band is at the one k-point, and gives each image's distance of the guest from its start in Å, and its energy in eV. Of the other bands, an unfinished one was usually stopped as too high, so its top is no saddle, and one to no well ends under 0.05 eV below its top. band's_warnings are the program's own codes. estimated_change_at_a_relaxed_volume_eV comes from the pressures and the bulk modulus, and isn't included in any value.", "lab_check": "This missed its check. It rests on three loose measurements of Cu's activation energy, with a mark of 25% on average. The last probably includes the energy of solution, and our mean top over the element is 58% under it. We found no value that we could use for amorphous Ta–N, Ta–Si–N, Ti–Si–N, W–N or a carbide. In 32 scored cases in metallic glasses the same barrier was on average 53% off, and too low in all. So these single hops' barriers and rates shouldn't be taken for those of long-range diffusion. No solution energy was checked.", "known_errors": "Sites differ, so in nitrides and carbides a case's mean solution energy has a standard error of about 0.24 eV (34% of its typical size), and its mean barrier one of 0.23 eV (18%). In other hosts those are 0.16 eV (26%) and 0.18 eV (16%). A missed path leaves a barrier too high, and a missed site leaves a solution energy too high and usually its barrier too low. A settling of the glass that no run exposed counts as binding, and leaves a solution energy too low. The later rounds of the search lowered the first round's top by over 0.1 eV in 161 of 791 voids. In 5% of hops the motion across the top is chiefly the host's, so the barrier of the guest's own step may differ. In 15 cases, a search twice as hard from another seed moved 90 solution energies by a mean of 0.24 eV (31% of their mean size): 22 down and 14 up by over 0.1 eV, and at worst by 2.0. It moved 88 barriers by a mean of 0.29 eV (22% of their mean size): 22 down and 24 up by over 0.1 eV, and at worst by 2.5. It moved those 15 cases' mean barriers by a mean of 0.16 eV (12% of their mean size). Going from the one k-point to the mesh moved 1309 barriers of voids and vacancies by a mean of 0.05 eV (5% of their mean size), and a 3×3×3 mesh then moved 16 voids' barriers by a mean of 0.02 eV (1% of their mean size). VASP's r²SCAN, on the same structures, differed from 23 barriers by a mean of 0.005 eV (0.5% of their mean size). The test of a top's order left 13 voids' barriers unchanged, 12 of them in metallic glasses. Three more, in trial cells of nitrides, gave no comparison, as the repeat found a lower start. No larger cell was tried.", "the_host": {"cells": "3 periodic cells with no surface, chosen from four or five for a low energy and no strong Bragg peak, though so small a cell can be partly ordered or demixed. Learned potentials quenched them from the melt (NEP89, under 1 GPa, at about 100 K/ps; PET-MAD-S 1.6 at about 200 K/ps), with springs to keep hot anions from pairing. The learned PET-MAD-S 1.6 annealed each briefly and kept whichever of 500 or more local disturbances, swaps of unlike atoms among them, lowered it, and r²SCAN relaxed it to about zero stress. Such a glass can still settle further, and a deposited film can be more porous, less pure or crystalline.", "atoms_in_a_cell": {"N": 56, "Nb": 56}, "in_r²SCAN_without_spin": {"density_g_cm3": 7.47, "one_cell's_rough_bulk_modulus_GPa": 240, "states_at_the_Fermi_level_per_eV_and_atom": 0.36, "mean_Bader_charges_e": {"N": -1.64, "Nb": 1.64}}}, "over_the_voids": {"solution_energy_eV": {"count": 6, "mean": {"r²SCAN": 1.64, "PBEsol": 1.18, "RPBE": 1.81}, "r²SCAN's_range": [0.17], "r²SCAN's_standard_error": 0.5, "methods'_agreement_beyond_0.05_eV": {"on_each_member's_sign": {"agree": 5, "disagree": 1}, "on_each_pair's_order": {"agree": 15, "disagree": 0}}}, "barrier_eV": {"count": 6, "mean": {"r²SCAN": 2.14, "PBEsol": 2.14, "RPBE": 1.93}, "r²SCAN's_standard_error": 0.43, "methods'_agreement_beyond_0.05_eV": {"on_each_member's_sign": {"agree": 6, "disagree": 0}, "on_each_pair's_order": {"agree": 11, "disagree": 2, "too_close_to_tell": 2}}}, "top_over_the_element_eV": {"count": 6, "mean": {"r²SCAN": 3.77, "PBEsol": 3.32, "RPBE": 3.74}, "r²SCAN's_range": [3.29, 4.33], "r²SCAN's_standard_error": 0.19, "methods'_agreement_beyond_0.05_eV": {"on_each_member's_sign": {"agree": 6, "disagree": 0}, "on_each_pair's_order": {"agree": 11, "disagree": 3, "too_close_to_tell": 1}}}}, "voids": [{"cell": 1, "solution_energy_eV": {"PBEsol": 2.83, "RPBE": 3.5}, "barrier_eV": {"PBEsol": 0.54, "RPBE": 0.56}, "top_over_the_element_eV": {"PBEsol": 3.36, "RPBE": 4.05}, "end_over_start_eV": {"PBEsol": 0.0, "RPBE": 0.07}, "log10_of_the_hop's_rate_per_s": {"100 °C": {"r²SCAN": 5.2, "PBEsol": 5.7, "RPBE": 5.4, "spread": 0.5}, "400 °C": {"r²SCAN": 8.9, "PBEsol": 9.1, "RPBE": 9.0, "spread": 0.2}}, "in_r²SCAN": {"start's_distance_from_the_void_Å": 0.8, "at_the_start": {"neighbours": {"N": {"count": 4, "shortest_Å": 2.14, "mean_Å": 2.38}, "Nb": {"count": 9, "shortest_Å": 2.86, "mean_Å": 3.04}}, "charge_e": 0.41, "volume_Å³": 18.5, "moment_μB": 0.0}, "host_atoms_displaced_over_1_Å_at_the_start": {"N": 2, "Nb": 1}, "rise_in_the_cell's_pressure_on_insertion_GPa": 1.84, "estimated_change_at_a_relaxed_volume_eV": {"solution_energy": -0.06, "barrier": -0.01}, "at_the_top": {"neighbours": {"N": {"count": 2, "shortest_Å": 2.1, "mean_Å": 2.14}, "Nb": {"count": 8, "shortest_Å": 2.74, "mean_Å": 3.08}}, "charge_e": 0.55, "volume_Å³": 18.6, "moment_μB": 0.0, "atoms_near": "N 0.78 1.95 -0.05; N 0.04 -0.99 -1.93; Nb 2.14 -1.20 -1.22; Nb -1.60 -1.96 1.05; N 0.97 0.87 2.46; Nb -0.70 2.14 1.73; N 2.91 0.31 0.09; N 0.40 -2.46 1.86; Nb 2.40 -0.73 1.93; Nb -1.93 -0.73 -2.48; N -2.78 -1.53 -0.71; Nb 2.42 1.61 -1.48; Nb -0.17 -0.87 3.17; N -2.59 1.25 -1.76; Nb -3.39 0.37 -0.05; Nb 2.35 2.21 1.40; N -0.99 -3.39 -0.43; N -2.72 1.97 1.19"}, "moving_most_across_the_top": "N, 3.1 Å from the guest", "at_the_end": {"neighbours": {"N": {"count": 2, "shortest_Å": 2.18, "mean_Å": 2.19}, "Nb": {"count": 7, "shortest_Å": 2.71, "mean_Å": 3.03}}, "charge_e": 0.45, "volume_Å³": 19.5, "moment_μB": 0.0}, "jump_Å": 1.81, "neighbours_left_behind": 7, "other_atoms_that_moved_over_1_Å": ["N 2.9"], "band": [[0.0, 0.0], [0.4, 0.22], [0.7, 0.44], [1.2, 0.52], [1.4, 0.46], [1.5, 0.56], [1.7, 0.39], [1.8, 0.56], [1.8, -0.04], [1.8, -0.14]], "other_bands'_tops_eV": ["2.30 (unfinished)", "2.56 (unfinished)", "3.56 (unfinished)"], "moved_with_spin": false, "rise_in_the_cell's_pressure_from_start_to_top_GPa": 0.2}}, {"cell": 1, "solution_energy_eV": {"r²SCAN": 2.59, "PBEsol": 2.24, "RPBE": 2.71}, "barrier_eV": {"r²SCAN": 1.74, "PBEsol": 1.92, "RPBE": 1.47}, "top_over_the_element_eV": {"r²SCAN": 4.33, "PBEsol": 4.16, "RPBE": 4.19}, "end_over_start_eV": {"r²SCAN": 1.62, "PBEsol": 1.85, "RPBE": 1.34}, "log10_of_the_hop's_rate_per_s": {"100 °C": {"r²SCAN": -10.7, "PBEsol": -13.1, "RPBE": -7.0, "spread": 6.1}, "400 °C": {"r²SCAN": 0.1, "PBEsol": -1.3, "RPBE": 2.1, "spread": 3.4}}, "in_r²SCAN": {"start's_distance_from_the_void_Å": 0.5, "at_the_start": {"neighbours": {"N": {"count": 2, "shortest_Å": 2.2, "mean_Å": 2.23}, "Nb": {"count": 8, "shortest_Å": 2.69, "mean_Å": 2.89}}, "charge_e": 0.07, "volume_Å³": 18.7, "moment_μB": 0.0}, "host_atoms_displaced_over_1_Å_at_the_start": {"N": 1, "Nb": 1}, "rise_in_the_cell's_pressure_on_insertion_GPa": 2.8, "estimated_change_at_a_relaxed_volume_eV": {"solution_energy": -0.14, "barrier": -0.28}, "at_the_top": {"neighbours": {"Nb": {"count": 6, "shortest_Å": 2.55, "mean_Å": 2.78}}, "charge_e": -0.64, "volume_Å³": 23.2, "moment_μB": 0.0, "atoms_near": "Nb 1.47 1.84 -0.98; Nb 1.34 -1.90 1.16; Nb -1.79 -1.58 1.09; Nb -1.90 0.94 -1.70; Nb -1.57 1.89 1.68; N -0.24 2.03 -2.18; N -0.11 -1.42 2.73; N 1.33 -2.69 -0.89; N 3.12 0.45 -0.07; Nb 2.58 -0.90 -1.66; N -1.28 -0.73 -2.87; N -2.57 0.01 2.12; N -2.65 2.22 -0.12; N 1.04 1.48 3.01; Nb 0.42 0.47 -3.50"}, "moving_most_across_the_top": "the guest", "at_the_end": {"neighbours": {"Nb": {"count": 7, "shortest_Å": 2.58, "mean_Å": 2.76}}, "charge_e": -0.67, "volume_Å³": 21.7, "moment_μB": 0.0}, "jump_Å": 2.36, "neighbours_left_behind": 6, "other_atoms_that_moved_over_1_Å": ["N 1.6"], "band": [[0.0, 0.0], [0.1, 0.37], [0.1, 0.85], [0.1, 0.87], [0.4, 1.24], [1.0, 1.59], [1.5, 1.7], [2.0, 1.61], [2.2, 1.55], [2.4, 1.51]], "other_bands'_tops_eV": ["1.81", "4.64 (unfinished)", "5.25 (unfinished)"], "moved_with_spin": false, "rise_in_the_cell's_pressure_from_start_to_top_GPa": 2.09}}, {"cell": 2, "solution_energy_eV": {"r²SCAN": 0.17, "PBEsol": -0.06, "RPBE": 0.47}, "barrier_eV": {"PBEsol": 2.8, "RPBE": 2.54}, "top_over_the_element_eV": {"PBEsol": 2.74, "RPBE": 3.01}, "end_over_start_eV": {"r²SCAN": 2.71, "PBEsol": 2.29, "RPBE": 2.18}, "log10_of_the_hop's_rate_per_s": {"100 °C": {"r²SCAN": -30.3, "PBEsol": -24.9, "RPBE": -21.4, "spread": 8.9}, "400 °C": {"r²SCAN": -10.8, "PBEsol": -7.8, "RPBE": -5.9, "spread": 4.9}}, "host_settled_in_another_run_by_eV": {"r²SCAN": 0.58}, "in_r²SCAN": {"start's_distance_from_the_void_Å": 1.4, "at_the_start": {"neighbours": {"N": {"count": 1, "shortest_Å": 2.2, "mean_Å": 2.2}, "Nb": {"count": 7, "shortest_Å": 2.75, "mean_Å": 2.91}}, "charge_e": -0.12, "volume_Å³": 22.0, "moment_μB": 0.0}, "host_atoms_displaced_over_1_Å_at_the_start": {"N": 4, "Nb": 1}, "rise_in_the_cell's_pressure_on_insertion_GPa": 1.0, "estimated_change_at_a_relaxed_volume_eV": {"solution_energy": 0.03, "barrier": -0.09}, "at_the_top": {"neighbours": {"N": {"count": 2, "shortest_Å": 2.29, "mean_Å": 2.38}, "Nb": {"count": 7, "shortest_Å": 2.84, "mean_Å": 3.05}}, "charge_e": 0.45, "volume_Å³": 21.1, "moment_μB": 0.0}, "moving_most_across_the_top": "the guest", "at_the_end": {"neighbours": {"N": {"count": 2, "shortest_Å": 2.1, "mean_Å": 2.2}, "Nb": {"count": 6, "shortest_Å": 2.75, "mean_Å": 2.99}}, "charge_e": 0.63, "volume_Å³": 18.8, "moment_μB": 0.0}, "jump_Å": 3.4, "neighbours_left_behind": 7, "other_atoms_that_moved_over_1_Å": ["N 1.8", "Nb 1.1", "Nb 1.1"], "band": [[0.0, 0.0], [0.1, 0.49], [0.1, 1.29], [0.1, 1.97], [1.4, 3.12], [2.3, 2.46], [2.9, 2.48], [3.0, 2.42], [3.2, 1.17], [3.4, 1.16], [3.4, 2.14], [3.3, 2.57], [3.4, 2.64]], "band's_warnings": ["neb_end_point"], "other_bands'_tops_eV": ["3.78", "5.94", "3.51 (unfinished)", "4.74 (unfinished)"], "moved_with_spin": false, "rise_in_the_cell's_pressure_from_start_to_top_GPa": 2.71}}, {"cell": 2, "took_the_site_of_a_host_atom": "Nb", "doubts": ["Some of these results are doubtful; see the notes after them."], "solution_energy_eV": {"PBEsol": 0.21, "RPBE": 0.75}, "barrier_eV": {"r²SCAN": 2.7, "PBEsol": 2.95, "RPBE": 2.53}, "top_over_the_element_eV": {"r²SCAN": 3.39, "PBEsol": 3.16, "RPBE": 3.28}, "end_over_start_eV": {"r²SCAN": 1.96, "PBEsol": 2.52, "RPBE": 1.92}, "log10_of_the_hop's_rate_per_s": {"100 °C": {"r²SCAN": -23.6, "PBEsol": -26.9, "RPBE": -21.3, "spread": 5.6}, "400 °C": {"r²SCAN": -7.1, "PBEsol": -8.9, "RPBE": -5.8, "spread": 3.1}}, "host_settled_by_eV": {"r²SCAN": 0.45}, "in_r²SCAN": {"start's_distance_from_the_void_Å": 2.3, "at_the_start": {"neighbours": {"N": {"count": 3, "shortest_Å": 2.3, "mean_Å": 2.45}, "Nb": {"count": 9, "shortest_Å": 2.86, "mean_Å": 3.11}}, "charge_e": 0.24, "volume_Å³": 20.9, "moment_μB": 0.0, "atoms_near": "N -1.60 -1.51 -0.68; N -1.72 0.44 1.76; N 1.64 1.94 -0.10; Nb 0.38 2.23 -1.74; Nb 1.80 -1.46 1.73; Nb -0.81 -2.80 0.77; Nb -3.03 -0.03 0.20; Nb 2.74 0.50 -1.24; Nb -2.02 -0.20 -2.40; Nb 2.44 1.27 1.71; N -0.32 -1.94 2.65; N 2.02 -1.09 -2.40; Nb -0.36 1.57 2.92; N -1.33 3.05 -0.77; Nb 0.20 3.36 0.81; N 1.35 0.22 3.25; N 1.26 -3.23 0.71"}, "host_atoms_displaced_over_1_Å_at_the_start": {"Nb": 1}, "rise_in_the_cell's_pressure_on_insertion_GPa": 2.18, "estimated_change_at_a_relaxed_volume_eV": {"solution_energy": 0.04, "barrier": -0.14}, "at_the_top": {"neighbours": {"N": {"count": 1, "shortest_Å": 2.2, "mean_Å": 2.2}, "Nb": {"count": 6, "shortest_Å": 2.68, "mean_Å": 2.89}}, "charge_e": 0.09, "volume_Å³": 22.0, "moment_μB": 0.0, "atoms_near": "N -0.93 -0.75 1.85; N 2.52 0.72 -0.12; Nb 1.48 1.12 -1.94; Nb 1.23 2.25 0.81; Nb -2.26 -1.49 0.37; Nb -0.96 -1.26 -2.29; N -0.74 -2.64 -0.54; N -0.26 2.13 -2.09; Nb 0.42 0.44 3.06; N -0.89 2.10 2.30; N -3.16 0.50 0.81; Nb -2.17 2.43 0.62; N 0.21 0.09 -3.51"}, "moving_most_across_the_top": "the guest", "at_the_end": {"neighbours": {"N": {"count": 1, "shortest_Å": 2.24, "mean_Å": 2.24}, "Nb": {"count": 6, "shortest_Å": 2.71, "mean_Å": 2.79}}, "charge_e": -0.16, "volume_Å³": 21.5, "moment_μB": 0.0}, "jump_Å": 2.65, "neighbours_left_behind": 8, "other_atoms_that_moved_over_1_Å": ["N 1.6"], "band": [[0.0, 0.0], [0.1, -0.01], [0.1, 0.51], [0.2, 1.78], [1.4, 2.75], [2.5, 2.04], [2.6, 2.04]], "band's_warnings": ["neb_end_point"], "other_bands'_tops_eV": ["3.12", "3.84 (unfinished)"], "proposed_paths_that_gave_no_band": 1, "moved_with_spin": false, "rise_in_the_cell's_pressure_from_start_to_top_GPa": 2.41}, "notes_on_the_results": {"doubts": ["The host settled by 0.5 eV around this guest, so its cell is no longer quite the one that other guests met."]}}, {"cell": 3, "took_the_site_of_a_host_atom": "N", "solution_energy_eV": {"PBEsol": 0.66, "RPBE": 1.46}, "barrier_eV": {"r²SCAN": 3.16, "PBEsol": 2.93, "RPBE": 2.9}, "top_over_the_element_eV": {"PBEsol": 3.58, "RPBE": 4.36}, "end_over_start_eV": {"r²SCAN": 2.62, "PBEsol": 2.3, "RPBE": 2.56}, "log10_of_the_hop's_rate_per_s": {"100 °C": {"r²SCAN": -29.8, "PBEsol": -26.6, "RPBE": -26.2, "spread": 3.6}, "400 °C": {"r²SCAN": -10.5, "PBEsol": -8.8, "RPBE": -8.5, "spread": 2.0}}, "in_r²SCAN": {"start's_distance_from_the_void_Å": 3.2, "at_the_start": {"neighbours": {"N": {"count": 1, "shortest_Å": 2.2, "mean_Å": 2.2}, "Nb": {"count": 8, "shortest_Å": 2.83, "mean_Å": 3.15}}, "charge_e": 0.01, "volume_Å³": 23.2, "moment_μB": 0.0}, "host_atoms_displaced_over_1_Å_at_the_start": {"N": 4, "Nb": 4}, "rise_in_the_cell's_pressure_on_insertion_GPa": 0.87, "estimated_change_at_a_relaxed_volume_eV": {"solution_energy": -0.02, "barrier": 0.0}, "at_the_top": {"neighbours": {"N": {"count": 2, "shortest_Å": 2.18, "mean_Å": 2.29}, "Nb": {"count": 6, "shortest_Å": 2.62, "mean_Å": 2.98}}, "charge_e": 0.78, "volume_Å³": 17.4, "moment_μB": 0.0, "atoms_near": "N 1.15 1.82 0.34; N 0.62 -1.89 1.34; Nb 2.30 0.60 -1.10; N -2.07 1.44 0.80; Nb -2.41 0.42 -1.03; Nb -0.86 -2.62 0.19; N 0.63 0.03 -2.70; N -0.21 0.20 2.89; N -2.62 -1.52 -0.17; N 2.89 -0.38 0.86; Nb -0.71 2.97 0.53; Nb 1.72 -0.98 2.74; Nb 2.43 -2.35 0.18; Nb 1.52 -1.77 -2.63"}, "moving_most_across_the_top": "the guest", "at_the_end": {"neighbours": {"N": {"count": 4, "shortest_Å": 2.09, "mean_Å": 2.21}, "Nb": {"count": 8, "shortest_Å": 2.74, "mean_Å": 3.07}}, "charge_e": 1.25, "volume_Å³": 14.6, "moment_μB": 0.0}, "jump_Å": 3.05, "neighbours_left_behind": 6, "other_atoms_that_moved_over_1_Å": ["Nb 2.3", "N 1.3"], "band": [[0.0, 0.0], [0.1, 0.29], [0.2, 1.49], [0.2, 2.59], [0.2, 2.84], [0.2, 2.24], [0.8, 2.75], [1.1, 2.02], [1.6, 2.98], [2.5, 3.12], [3.0, 2.5]], "other_bands'_tops_eV": ["3.61"], "moved_with_spin": false, "rise_in_the_cell's_pressure_from_start_to_top_GPa": 0.08}}, {"cell": 3, "solution_energy_eV": {"r²SCAN": 1.83, "PBEsol": 1.22, "RPBE": 1.97}, "barrier_eV": {"r²SCAN": 1.46, "PBEsol": 1.71, "RPBE": 1.57}, "top_over_the_element_eV": {"r²SCAN": 3.29, "PBEsol": 2.93, "RPBE": 3.54}, "end_over_start_eV": {"r²SCAN": 1.4, "PBEsol": 1.62, "RPBE": 1.47}, "log10_of_the_hop's_rate_per_s": {"100 °C": {"r²SCAN": -6.8, "PBEsol": -10.2, "RPBE": -8.3, "spread": 3.4}, "400 °C": {"r²SCAN": 2.2, "PBEsol": 0.3, "RPBE": 1.4, "spread": 1.9}}, "in_r²SCAN": {"start's_distance_from_the_void_Å": 1.5, "at_the_start": {"neighbours": {"Nb": {"count": 9, "shortest_Å": 2.67, "mean_Å": 3.04}}, "charge_e": -0.39, "volume_Å³": 23.4, "moment_μB": 0.0, "atoms_near": "Nb 0.06 -1.05 2.46; Nb -0.38 2.62 -0.89; N 2.67 1.04 0.30; N 0.96 1.67 -2.24; Nb -2.55 0.23 -1.53; Nb 1.55 1.89 1.77; Nb -1.14 -2.68 -0.84; N -1.10 -1.36 -2.50; N 1.58 -1.04 -2.48; Nb 2.79 -0.90 1.09; N -0.77 -2.69 1.41; Nb 2.64 0.51 -1.65; N -0.41 2.98 1.13; Nb -2.59 -1.53 1.23; N -3.30 0.17 0.41; Nb 0.07 0.21 -3.36; N -2.36 2.33 -0.70; Nb 1.10 -3.28 0.89"}, "host_atoms_displaced_over_1_Å_at_the_start": {"N": 3, "Nb": 2}, "rise_in_the_cell's_pressure_on_insertion_GPa": 1.69, "estimated_change_at_a_relaxed_volume_eV": {"solution_energy": -0.06, "barrier": -0.04}, "at_the_top": {"neighbours": {"N": {"count": 2, "shortest_Å": 2.09, "mean_Å": 2.2}, "Nb": {"count": 7, "shortest_Å": 2.72, "mean_Å": 3.04}}, "charge_e": 0.64, "volume_Å³": 19.9, "moment_μB": 0.0, "atoms_near": "N 0.73 1.87 -0.58; N -2.12 -0.72 -0.61; N -0.63 -1.62 1.92; Nb 1.30 -2.06 1.20; N -1.49 1.37 -1.92; Nb 2.71 0.77 0.88; Nb -1.43 -2.60 0.08; N -1.91 2.23 0.87; Nb 0.47 1.54 -2.62; Nb -1.49 -0.78 -2.60; Nb 0.21 -0.05 3.12; Nb -1.03 3.11 -0.70; Nb -3.22 1.29 -0.75"}, "moving_most_across_the_top": "the guest", "at_the_end": {"neighbours": {"N": {"count": 3, "shortest_Å": 2.11, "mean_Å": 2.35}, "Nb": {"count": 10, "shortest_Å": 2.77, "mean_Å": 3.16}}, "charge_e": 0.5, "volume_Å³": 19.9, "moment_μB": 0.0}, "jump_Å": 2.33, "neighbours_left_behind": 4, "other_atoms_that_moved_over_1_Å": ["N 2.2"], "band": [[0.0, 0.0], [0.1, 0.15], [0.1, 0.34], [0.2, 0.34], [0.2, 1.17], [0.1, 0.79], [0.1, 0.74], [0.6, 0.85], [1.2, 1.07], [1.9, 1.53], [2.3, 1.46]], "other_bands'_tops_eV": ["3.39", "1.80 (to no well)", "4.89 (unfinished)", "5.19 (unfinished)"], "moved_with_spin": false, "rise_in_the_cell's_pressure_from_start_to_top_GPa": 0.49}}], "run_times": ["a search for paths on the learned potential PET-MAD-S 1.6 (113 atoms): 5,812 s on 16 vCPUs (AMD EPYC).", "r²SCAN relaxations and elastic bands in our DFT code, for a guest in a void, 22 runs (113 atoms): 24 to 150 s each on one H100.", "searches for saddles and their ends with a learned potential, and not DFT, 10 runs (113 atoms): 18 to 90 s each on one shared H100.", "searches for lower electronic states, and single points in r²SCAN, PBEsol and RPBE, in our DFT code, 7 runs (112 to 113 atoms): 31 to 81 s each on one H100.", "a search for paths on the learned potential PET-MAD-S 1.6, 5 runs (113 atoms): 1,174 to 2,736 s each on 4 vCPUs (AMD EPYC, AMD EPYC 9755, Intel Xeon).", "r²SCAN relaxation of an element's crystal in our DFT code (2 atoms): 33 s on 8 vCPUs (AMD EPYC).", "PBEsol relaxation of an element's crystal in our DFT code (2 atoms): 26 s on 8 vCPUs (AMD EPYC).", "RPBE relaxation of an element's crystal in our DFT code (2 atoms): 28 s on 8 vCPUs (AMD EPYC).", "searches for lower electronic states, and single points in r²SCAN, PBEsol and RPBE, in our DFT code, 3 runs (112 atoms): 28 to 33 s each on one H200."]}